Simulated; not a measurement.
{"series": "Short-range repulsion between Ga and another atom", "what_changes": "the other atom's element", "about": "These values are gathered from the members' own records, and the series may have further members that aren't given here. A pair of members is compared in the methods that have both. The methods disagree on it if two put it in opposite orders, each by more than any stated margin, and it's otherwise too close to tell if one is within that margin. Signs are counted likewise. A percentage is null where the mean size is within the margin. Agreement between methods doesn't show that they're right.", "quantities": [{"quantity": "the closest approach at 10 eV, in Å", "methods_and_checks": [{"for": ["H", "He", "Li", "Be", "B", "C", "N", "O", "F", "Ne", "Na", "Mg", "Al", "Si", "P", "S", "Cl", "Ar", "K", "Ca", "Sc", "Ti", "V", "Cr", "Mn", "Fe", "Ni", "Cu", "Zn", "Ga", "Ge", "As", "Se", "Br", "Kr", "Rb", "Sr", "Y", "Zr", "Nb", "Mo", "Ru", "Rh", "Pd", "Ag", "Cd", "In", "Sn", "Sb", "Te", "I", "Xe", "Cs", "Ba", "Lu", "Hf", "Ta", "W", "Re", "Os", "Ir", "Pt", "Au", "Hg", "Tl", "Pb", "Bi"], "about": "All-electron calculations in PySCF, spin-unrestricted, with scalar relativity (spin-free X2C), Gaussian nuclei, density fitting and no spin–orbit coupling. The basis is Dyall's uncontracted all-electron triple-zeta one, to which we added even-tempered diffuse functions, and d and f functions in its gaps. It has no counterpoise correction. Of the functionals, r²SCAN is the main one, and only ωB97M-V has a term for dispersion. At each distance r²SCAN searched the spins and the numbers of filled σ, π, δ and φ orbitals, in the like double-zeta basis, with real orbitals and the symmetry C2v. It moved one electron at a time, tried the neighbouring distances' configurations and orbitals, and tried opposite spins on the two atoms. The other methods ranked up to twelve of its configurations within 2 eV of its lowest, in that basis. Its own lowest few and each of theirs were then run in the triple-zeta basis, where each method gives its lowest. They all start from r²SCAN's orbitals, so they can miss a state that it puts higher or lacks, as where Hartree–Fock would part the two spins further, or slide into another of the same symmetry. No solution's stability was tested, so one may be a saddle point, and too high. For each free atom, up to eight within 2 eV were run in every method. A d-block atom was also run from every high-spin filling of its s and d orbitals, and of their hybrids. Under about 100 eV, Hartree–Fock then made a like search of its own for the pair, and gives the lower of its two results. MP2 and CCSD(T) weren't run on that search's states. The turning point of a head-on collision with that energy in the centre-of-mass frame, by interpolating each method's energies. MP2 and CCSD(T) freeze the inner shells of heavy pairs. Hartree–Fock has no correlation, so it's also tallied apart. Pairs of noble gases missed our check against 26 curves of 14 pairs, which were fitted to the scattering of fast beams between 1954 and 1974, and mostly come from one review (Leonas, Sov. Phys. Usp. 15, 266 (1973)). At the middles of those curves, from 0.4 to 78 eV, r²SCAN's closest approach is off by a mean 5.4% (the mark was 5%, the signed mean is +3.7% and the worst 13%), CCSD(T)'s by 5.4% and the ZBL formula's by 9.7%. In its changes between pairs, of a mean 0.61 Å, r²SCAN is off by 21% (the mark was a third), with the right sign in 219 of the 222 over 0.1 Å. Other pairs are unchecked."}, {"for": ["Tc"], "about": "All-electron calculations in PySCF, spin-unrestricted, with scalar relativity (spin-free X2C), Gaussian nuclei, density fitting and no spin–orbit coupling. The basis is Dyall's uncontracted all-electron triple-zeta one, to which we added even-tempered diffuse functions, and d and f functions in its gaps. It has no counterpoise correction. Of the functionals, r²SCAN is the main one, and only ωB97M-V has a term for dispersion. At each distance r²SCAN searched the spins and the numbers of filled σ, π, δ and φ orbitals, in the like double-zeta basis, with real orbitals and the symmetry C2v. It moved one electron at a time, tried the neighbouring distances' configurations and orbitals, and tried opposite spins on the two atoms. The other methods ranked up to twelve of its configurations within 2 eV of its lowest, in that basis. Its own lowest few and each of theirs were then run in the triple-zeta basis, where each method gives its lowest. They all start from r²SCAN's orbitals, so they can miss a state that it puts higher or lacks, as where Hartree–Fock would part the two spins further, or slide into another of the same symmetry. No solution's stability was tested, so one may be a saddle point, and too high. For each free atom, up to eight within 2 eV were run in every method. A d-block atom was also run from every high-spin filling of its s and d orbitals, and of their hybrids. Under about 100 eV, Hartree–Fock then made a like search of its own for the pair, and gives the lower of its two results. MP2 and CCSD(T) weren't run on that search's states. Since r²SCAN doesn't keep Tc's d⁵s², every method, with MP2 and CCSD(T), was also run under about 15 eV from the free atoms' Hartree–Fock orbitals, with Tc in that state and any spins opposed, and gives its lowest result. The turning point of a head-on collision with that energy in the centre-of-mass frame, by interpolating each method's energies. MP2 and CCSD(T) freeze the inner shells of heavy pairs. Hartree–Fock has no correlation, so it's also tallied apart. Pairs of noble gases missed our check against 26 curves of 14 pairs, which were fitted to the scattering of fast beams between 1954 and 1974, and mostly come from one review (Leonas, Sov. Phys. Usp. 15, 266 (1973)). At the middles of those curves, from 0.4 to 78 eV, r²SCAN's closest approach is off by a mean 5.4% (the mark was 5%, the signed mean is +3.7% and the worst 13%), CCSD(T)'s by 5.4% and the ZBL formula's by 9.7%. In its changes between pairs, of a mean 0.61 Å, r²SCAN is off by 21% (the mark was a third), with the right sign in 219 of the 222 over 0.1 Å. Other pairs are unchecked."}], "members": [{"member": "H", "r²SCAN": 0.855, "LDA": 0.848, "PBE0": 0.859, "ωB97M-V": 0.855, "Hartree–Fock": 0.878, "MP2": 0.856, "CCSD(T)": 0.855}, {"member": "He", "r²SCAN": 1.059, "LDA": 1.047, "PBE0": 1.063, "ωB97M-V": 1.065, "Hartree–Fock": 1.073, "MP2": 1.062, "CCSD(T)": 1.063}, {"member": "Li", "r²SCAN": 1.181, "LDA": 1.166, "PBE0": 1.188, "ωB97M-V": 1.189, "Hartree–Fock": 1.211, "MP2": 1.192, "CCSD(T)": 1.19}, {"member": "Be", "r²SCAN": 1.244, "LDA": 1.234, "PBE0": 1.256, "ωB97M-V": 1.27, "Hartree–Fock": 1.28, "MP2": 1.256, "CCSD(T)": 1.269}, {"member": "B", "r²SCAN": 1.223, "LDA": 1.204, "PBE0": 1.231, "ωB97M-V": 1.237, "Hartree–Fock": 1.267, "MP2": 1.232, "CCSD(T)": 1.237}, {"member": "C", "r²SCAN": 1.194, "LDA": 1.172, "PBE0": 1.2, "ωB97M-V": 1.204, "Hartree–Fock": 1.247, "MP2": 1.197, "CCSD(T)": 1.203}, {"member": "N", "r²SCAN": 1.178, "LDA": 1.152, "PBE0": 1.184, "ωB97M-V": 1.186, "Hartree–Fock": 1.247, "MP2": 1.174, "CCSD(T)": 1.183}, {"member": "O", "r²SCAN": 1.152, "LDA": 1.134, "PBE0": 1.157, "ωB97M-V": 1.158, "Hartree–Fock": 1.198, "MP2": 1.149, "CCSD(T)": 1.159}, {"member": "F", "r²SCAN": 1.164, "LDA": 1.148, "PBE0": 1.166, "ωB97M-V": 1.166, "Hartree–Fock": 1.187, "MP2": 1.161, "CCSD(T)": 1.165}, {"member": "Ne", "r²SCAN": 1.332, "LDA": 1.319, "PBE0": 1.337, "ωB97M-V": 1.339, "Hartree–Fock": 1.342, "MP2": 1.338, "CCSD(T)": 1.338}, {"member": "Na", "r²SCAN": 1.421, "LDA": 1.408, "PBE0": 1.431, "ωB97M-V": 1.433, "Hartree–Fock": 1.451, "MP2": 1.432, "CCSD(T)": 1.431}, {"member": "Mg", "r²SCAN": 1.483, "LDA": 1.476, "PBE0": 1.498, "ωB97M-V": 1.512, "Hartree–Fock": 1.517, "MP2": 1.494, "CCSD(T)": 1.504}, {"member": "Al", "r²SCAN": 1.458, "LDA": 1.441, "PBE0": 1.468, "ωB97M-V": 1.473, "Hartree–Fock": 1.506, "MP2": 1.469, "CCSD(T)": 1.472}, {"member": "Si", "r²SCAN": 1.431, "LDA": 1.41, "PBE0": 1.44, "ωB97M-V": 1.442, "Hartree–Fock": 1.491, "MP2": 1.434, "CCSD(T)": 1.442}, {"member": "P", "r²SCAN": 1.408, "LDA": 1.382, "PBE0": 1.414, "ωB97M-V": 1.413, "Hartree–Fock": 1.476, "MP2": 1.406, "CCSD(T)": 1.416}, {"member": "S", "r²SCAN": 1.384, "LDA": 1.366, "PBE0": 1.389, "ωB97M-V": 1.39, "Hartree–Fock": 1.426, "MP2": 1.385, "CCSD(T)": 1.393}, {"member": "Cl", "r²SCAN": 1.403, "LDA": 1.385, "PBE0": 1.407, "ωB97M-V": 1.408, "Hartree–Fock": 1.438, "MP2": 1.401, "CCSD(T)": 1.409}, {"member": "Ar", "r²SCAN": 1.57, "LDA": 1.548, "PBE0": 1.575, "ωB97M-V": 1.58, "Hartree–Fock": 1.607, "MP2": 1.576, "CCSD(T)": 1.58}, {"member": "K", "r²SCAN": 1.595, "LDA": 1.575, "PBE0": 1.608, "ωB97M-V": 1.613, "Hartree–Fock": 1.66, "MP2": 1.617, "CCSD(T)": 1.621}, {"member": "Ca", "r²SCAN": 1.591, "LDA": 1.572, "PBE0": 1.613, "ωB97M-V": 1.625, "Hartree–Fock": 1.669, "MP2": 1.632, "CCSD(T)": 1.64}, {"member": "Sc", "r²SCAN": 1.532, "LDA": 1.503, "PBE0": 1.549, "ωB97M-V": 1.556, "Hartree–Fock": 1.631, "MP2": 1.542, "CCSD(T)": 1.564}, {"member": "Ti", "r²SCAN": 1.521, "LDA": 1.48, "PBE0": 1.53, "ωB97M-V": 1.537, "Hartree–Fock": 1.608, "MP2": 1.515, "CCSD(T)": 1.535}, {"member": "V", "r²SCAN": 1.509, "LDA": 1.476, "PBE0": 1.523, "ωB97M-V": 1.524, "Hartree–Fock": 1.589, "MP2": 1.509, "CCSD(T)": 1.524}, {"member": "Cr", "r²SCAN": 1.513, "LDA": 1.479, "PBE0": 1.526, "ωB97M-V": 1.524, "Hartree–Fock": 1.583, "MP2": 1.535, "CCSD(T)": 1.523}, {"member": "Mn", "r²SCAN": 1.485, "LDA": 1.458, "PBE0": 1.507, "ωB97M-V": 1.52, "Hartree–Fock": 1.592, "MP2": 1.536, "CCSD(T)": 1.523}, {"member": "Fe", "r²SCAN": 1.458, "LDA": 1.431, "PBE0": 1.48, "ωB97M-V": 1.489, "Hartree–Fock": 1.568, "MP2": 1.464, "CCSD(T)": 1.492}, {"member": "Ni", "r²SCAN": 1.417, "LDA": 1.389, "PBE0": 1.431, "ωB97M-V": 1.436, "Hartree–Fock": 1.531, "MP2": 1.393, "CCSD(T)": 1.427}, {"member": "Cu", "r²SCAN": 1.441, "LDA": 1.423, "PBE0": 1.454, "ωB97M-V": 1.456, "Hartree–Fock": 1.491, "MP2": 1.444, "CCSD(T)": 1.447}, {"member": "Zn", "r²SCAN": 1.51, "LDA": 1.494, "PBE0": 1.523, "ωB97M-V": 1.529, "Hartree–Fock": 1.543, "MP2": 1.516, "CCSD(T)": 1.521}, {"member": "Ga", "r²SCAN": 1.49, "LDA": 1.474, "PBE0": 1.502, "ωB97M-V": 1.508, "Hartree–Fock": 1.54, "MP2": 1.493, "CCSD(T)": 1.501}, {"member": "Ge", "r²SCAN": 1.485, "LDA": 1.464, "PBE0": 1.496, "ωB97M-V": 1.5, "Hartree–Fock": 1.545, "MP2": 1.486, "CCSD(T)": 1.494}, {"member": "As", "r²SCAN": 1.48, "LDA": 1.454, "PBE0": 1.487, "ωB97M-V": 1.49, "Hartree–Fock": 1.549, "MP2": 1.477, "CCSD(T)": 1.486}, {"member": "Se", "r²SCAN": 1.47, "LDA": 1.452, "PBE0": 1.476, "ωB97M-V": 1.479, "Hartree–Fock": 1.511, "MP2": 1.468, "CCSD(T)": 1.477}, {"member": "Br", "r²SCAN": 1.502, "LDA": 1.482, "PBE0": 1.505, "ωB97M-V": 1.507, "Hartree–Fock": 1.537, "MP2": 1.502, "CCSD(T)": 1.509}, {"member": "Kr", "r²SCAN": 1.671, "LDA": 1.647, "PBE0": 1.676, "ωB97M-V": 1.68, "Hartree–Fock": 1.711, "MP2": 1.677, "CCSD(T)": 1.682}, {"member": "Rb", "r²SCAN": 1.694, "LDA": 1.674, "PBE0": 1.704, "ωB97M-V": 1.71, "Hartree–Fock": 1.756, "MP2": 1.71, "CCSD(T)": 1.717}, {"member": "Sr", "r²SCAN": 1.7, "LDA": 1.684, "PBE0": 1.717, "ωB97M-V": 1.733, "Hartree–Fock": 1.766, "MP2": 1.729, "CCSD(T)": 1.738}, {"member": "Y", "r²SCAN": 1.641, "LDA": 1.616, "PBE0": 1.65, "ωB97M-V": 1.658, "Hartree–Fock": 1.719, "MP2": 1.647, "CCSD(T)": 1.664}, {"member": "Zr", "r²SCAN": 1.618, "LDA": 1.58, "PBE0": 1.618, "ωB97M-V": 1.625, "Hartree–Fock": 1.691, "MP2": 1.616, "CCSD(T)": 1.627}, {"member": "Nb", "r²SCAN": 1.602, "LDA": 1.571, "PBE0": 1.609, "ωB97M-V": 1.608, "Hartree–Fock": 1.682, "MP2": 1.597, "CCSD(T)": 1.604}, {"member": "Mo", "r²SCAN": 1.6, "LDA": 1.566, "PBE0": 1.605, "ωB97M-V": 1.604, "Hartree–Fock": 1.69, "MP2": 1.599, "CCSD(T)": 1.604}, {"member": "Tc", "r²SCAN": 1.566, "LDA": 1.539, "PBE0": 1.573, "ωB97M-V": 1.576, "Hartree–Fock": 1.646, "MP2": 1.567, "CCSD(T)": 1.584}, {"member": "Ru", "r²SCAN": 1.542, "LDA": 1.513, "PBE0": 1.549, "ωB97M-V": 1.545, "Hartree–Fock": 1.623, "MP2": 1.527, "CCSD(T)": 1.545}, {"member": "Rh", "r²SCAN": 1.517, "LDA": 1.488, "PBE0": 1.523, "ωB97M-V": 1.52, "Hartree–Fock": 1.595, "MP2": 1.496, "CCSD(T)": 1.518}, {"member": "Pd", "r²SCAN": 1.525, "LDA": 1.51, "PBE0": 1.536, "ωB97M-V": 1.546, "Hartree–Fock": 1.572, "MP2": 1.524, "CCSD(T)": 1.532}, {"member": "Ag", "r²SCAN": 1.575, "LDA": 1.553, "PBE0": 1.585, "ωB97M-V": 1.589, "Hartree–Fock": 1.623, "MP2": 1.567, "CCSD(T)": 1.577}, {"member": "Cd", "r²SCAN": 1.64, "LDA": 1.621, "PBE0": 1.65, "ωB97M-V": 1.655, "Hartree–Fock": 1.679, "MP2": 1.641, "CCSD(T)": 1.65}, {"member": "In", "r²SCAN": 1.621, "LDA": 1.603, "PBE0": 1.631, "ωB97M-V": 1.638, "Hartree–Fock": 1.669, "MP2": 1.621, "CCSD(T)": 1.631}, {"member": "Sn", "r²SCAN": 1.619, "LDA": 1.595, "PBE0": 1.627, "ωB97M-V": 1.632, "Hartree–Fock": 1.679, "MP2": 1.618, "CCSD(T)": 1.626}, {"member": "Sb", "r²SCAN": 1.615, "LDA": 1.585, "PBE0": 1.621, "ωB97M-V": 1.624, "Hartree–Fock": 1.685, "MP2": 1.609, "CCSD(T)": 1.619}, {"member": "Te", "r²SCAN": 1.609, "LDA": 1.587, "PBE0": 1.613, "ωB97M-V": 1.617, "Hartree–Fock": 1.651, "MP2": 1.604, "CCSD(T)": 1.614}, {"member": "I", "r²SCAN": 1.643, "LDA": 1.62, "PBE0": 1.646, "ωB97M-V": 1.648, "Hartree–Fock": 1.682, "MP2": 1.635, "CCSD(T)": 1.645}, {"member": "Xe", "r²SCAN": 1.797, "LDA": 1.77, "PBE0": 1.802, "ωB97M-V": 1.807, "Hartree–Fock": 1.847, "MP2": 1.798, "CCSD(T)": 1.807}, {"member": "Cs", "r²SCAN": 1.791, "LDA": 1.771, "PBE0": 1.801, "ωB97M-V": 1.808, "Hartree–Fock": 1.861, "MP2": 1.808, "CCSD(T)": 1.816}, {"member": "Ba", "r²SCAN": 1.763, "LDA": 1.749, "PBE0": 1.779, "ωB97M-V": 1.792, "Hartree–Fock": 1.851, "MP2": 1.792, "CCSD(T)": 1.802}, {"member": "Lu", "r²SCAN": 1.652, "LDA": 1.633, "PBE0": 1.667, "ωB97M-V": 1.677, "Hartree–Fock": 1.72, "MP2": 1.658, "CCSD(T)": 1.674}, {"member": "Hf", "r²SCAN": 1.63, "LDA": 1.604, "PBE0": 1.641, "ωB97M-V": 1.649, "Hartree–Fock": 1.706, "MP2": 1.632, "CCSD(T)": 1.645}, {"member": "Ta", "r²SCAN": 1.618, "LDA": 1.592, "PBE0": 1.631, "ωB97M-V": 1.639, "Hartree–Fock": 1.693, "MP2": 1.616, "CCSD(T)": 1.63}, {"member": "W", "r²SCAN": 1.623, "LDA": 1.591, "PBE0": 1.632, "ωB97M-V": 1.634, "Hartree–Fock": 1.703, "MP2": 1.623, "CCSD(T)": 1.628}, {"member": "Re", "r²SCAN": 1.604, "LDA": 1.586, "PBE0": 1.617, "ωB97M-V": 1.631, "Hartree–Fock": 1.685, "MP2": 1.625, "CCSD(T)": 1.631}, {"member": "Os", "r²SCAN": 1.584, "LDA": 1.562, "PBE0": 1.595, "ωB97M-V": 1.603, "Hartree–Fock": 1.656, "MP2": 1.592, "CCSD(T)": 1.603}, {"member": "Ir", "r²SCAN": 1.566, "LDA": 1.537, "PBE0": 1.573, "ωB97M-V": 1.575, "Hartree–Fock": 1.627, "MP2": 1.553, "CCSD(T)": 1.571}, {"member": "Pt", "r²SCAN": 1.551, "LDA": 1.532, "PBE0": 1.559, "ωB97M-V": 1.564, "Hartree–Fock": 1.603, "MP2": 1.544, "CCSD(T)": 1.557}, {"member": "Au", "r²SCAN": 1.587, "LDA": 1.569, "PBE0": 1.597, "ωB97M-V": 1.602, "Hartree–Fock": 1.638, "MP2": 1.583, "CCSD(T)": 1.594}, {"member": "Hg", "r²SCAN": 1.673, "LDA": 1.655, "PBE0": 1.683, "ωB97M-V": 1.687, "Hartree–Fock": 1.716, "MP2": 1.675, "CCSD(T)": 1.685}, {"member": "Tl", "r²SCAN": 1.662, "LDA": 1.644, "PBE0": 1.672, "ωB97M-V": 1.678, "Hartree–Fock": 1.707, "MP2": 1.663, "CCSD(T)": 1.672}, {"member": "Pb", "r²SCAN": 1.666, "LDA": 1.641, "PBE0": 1.672, "ωB97M-V": 1.677, "Hartree–Fock": 1.724, "MP2": 1.663, "CCSD(T)": 1.671}, {"member": "Bi", "r²SCAN": 1.667, "LDA": 1.636, "PBE0": 1.671, "ωB97M-V": 1.674, "Hartree–Fock": 1.736, "MP2": 1.658, "CCSD(T)": 1.669}], "agreement": {"margin": 0.005, "all methods but Hartree–Fock": {"on_each_member's_sign": {"agree": 68, "disagree": 0}, "on_each_pair's_order": {"agree": 2134, "disagree": 51, "too_close_to_tell": 93}}, "all methods": {"on_each_member's_sign": {"agree": 68, "disagree": 0}, "on_each_pair's_order": {"agree": 2061, "disagree": 119, "too_close_to_tell": 98}}, "LDA against r²SCAN": {"on_each_member's_sign": {"agree": 68, "disagree": 0}, "on_each_pair's_order": {"agree": 2188, "disagree": 7, "too_close_to_tell": 83}, "mean_difference": -0.0221, "mean_absolute_difference_as_percent_of_the_mean_size": 1.5, "mean_absolute_difference_in_changes_between_members_as_percent_of_their_mean_size": 4.2}, "PBE0 against r²SCAN": {"on_each_member's_sign": {"agree": 68, "disagree": 0}, "on_each_pair's_order": {"agree": 2201, "disagree": 1, "too_close_to_tell": 76}, "mean_difference": 0.00922, "mean_absolute_difference_as_percent_of_the_mean_size": 0.6, "mean_absolute_difference_in_changes_between_members_as_percent_of_their_mean_size": 2.8}, "ωB97M-V against r²SCAN": {"on_each_member's_sign": {"agree": 68, "disagree": 0}, "on_each_pair's_order": {"agree": 2192, "disagree": 9, "too_close_to_tell": 77}, "mean_difference": 0.0139, "mean_absolute_difference_as_percent_of_the_mean_size": 0.9, "mean_absolute_difference_in_changes_between_members_as_percent_of_their_mean_size": 4.9}, "MP2 against r²SCAN": {"on_each_member's_sign": {"agree": 68, "disagree": 0}, "on_each_pair's_order": {"agree": 2165, "disagree": 34, "too_close_to_tell": 79}, "mean_difference": 0.00351, "mean_absolute_difference_as_percent_of_the_mean_size": 0.5, "mean_absolute_difference_in_changes_between_members_as_percent_of_their_mean_size": 6.7}, "CCSD(T) against r²SCAN": {"on_each_member's_sign": {"agree": 68, "disagree": 0}, "on_each_pair's_order": {"agree": 2176, "disagree": 21, "too_close_to_tell": 81}, "mean_difference": 0.0126, "mean_absolute_difference_as_percent_of_the_mean_size": 0.8, "mean_absolute_difference_in_changes_between_members_as_percent_of_their_mean_size": 5.8}, "Hartree–Fock against r²SCAN": {"on_each_member's_sign": {"agree": 68, "disagree": 0}, "on_each_pair's_order": {"agree": 2121, "disagree": 62, "too_close_to_tell": 95}, "mean_difference": 0.059, "mean_absolute_difference_as_percent_of_the_mean_size": 3.9, "mean_absolute_difference_in_changes_between_members_as_percent_of_their_mean_size": 13.6}}}, {"quantity": "the closest approach at 100 eV, in Å", "methods_and_checks": [{"for": ["H", "He", "Li", "Be", "B", "C", "N", "O", "F", "Ne", "Na", "Mg", "Al", "Si", "P", "S", "Cl", "Ar", "K", "Ca", "Sc", "Ti", "V", "Cr", "Mn", "Fe", "Ni", "Cu", "Zn", "Ga", "Ge", "As", "Se", "Br", "Kr", "Rb", "Sr", "Y", "Zr", "Nb", "Mo", "Ru", "Rh", "Pd", "Ag", "Cd", "In", "Sn", "Sb", "Te", "I", "Xe", "Cs", "Ba", "Lu", "Hf", "Ta", "W", "Re", "Os", "Ir", "Pt", "Au", "Hg", "Tl", "Pb", "Bi"], "about": "All-electron calculations in PySCF, spin-unrestricted, with scalar relativity (spin-free X2C), Gaussian nuclei, density fitting and no spin–orbit coupling. The basis is Dyall's uncontracted all-electron triple-zeta one, to which we added even-tempered diffuse functions, and d and f functions in its gaps. It has no counterpoise correction. Of the functionals, r²SCAN is the main one, and only ωB97M-V has a term for dispersion. At each distance r²SCAN searched the spins and the numbers of filled σ, π, δ and φ orbitals, in the like double-zeta basis, with real orbitals and the symmetry C2v. It moved one electron at a time, tried the neighbouring distances' configurations and orbitals, and tried opposite spins on the two atoms. The other methods ranked up to twelve of its configurations within 2 eV of its lowest, in that basis. Its own lowest few and each of theirs were then run in the triple-zeta basis, where each method gives its lowest. They all start from r²SCAN's orbitals, so they can miss a state that it puts higher or lacks, as where Hartree–Fock would part the two spins further, or slide into another of the same symmetry. No solution's stability was tested, so one may be a saddle point, and too high. For each free atom, up to eight within 2 eV were run in every method. A d-block atom was also run from every high-spin filling of its s and d orbitals, and of their hybrids. Under about 100 eV, Hartree–Fock then made a like search of its own for the pair, and gives the lower of its two results. MP2 and CCSD(T) weren't run on that search's states. The turning point of a head-on collision with that energy in the centre-of-mass frame, by interpolating each method's energies. MP2 and CCSD(T) freeze the inner shells of heavy pairs. Hartree–Fock has no correlation, so it's also tallied apart. Pairs of noble gases missed our check against 26 curves of 14 pairs, which were fitted to the scattering of fast beams between 1954 and 1974, and mostly come from one review (Leonas, Sov. Phys. Usp. 15, 266 (1973)). At the middles of those curves, from 0.4 to 78 eV, r²SCAN's closest approach is off by a mean 5.4% (the mark was 5%, the signed mean is +3.7% and the worst 13%), CCSD(T)'s by 5.4% and the ZBL formula's by 9.7%. In its changes between pairs, of a mean 0.61 Å, r²SCAN is off by 21% (the mark was a third), with the right sign in 219 of the 222 over 0.1 Å. Other pairs are unchecked."}, {"for": ["Tc"], "about": "All-electron calculations in PySCF, spin-unrestricted, with scalar relativity (spin-free X2C), Gaussian nuclei, density fitting and no spin–orbit coupling. The basis is Dyall's uncontracted all-electron triple-zeta one, to which we added even-tempered diffuse functions, and d and f functions in its gaps. It has no counterpoise correction. Of the functionals, r²SCAN is the main one, and only ωB97M-V has a term for dispersion. At each distance r²SCAN searched the spins and the numbers of filled σ, π, δ and φ orbitals, in the like double-zeta basis, with real orbitals and the symmetry C2v. It moved one electron at a time, tried the neighbouring distances' configurations and orbitals, and tried opposite spins on the two atoms. The other methods ranked up to twelve of its configurations within 2 eV of its lowest, in that basis. Its own lowest few and each of theirs were then run in the triple-zeta basis, where each method gives its lowest. They all start from r²SCAN's orbitals, so they can miss a state that it puts higher or lacks, as where Hartree–Fock would part the two spins further, or slide into another of the same symmetry. No solution's stability was tested, so one may be a saddle point, and too high. For each free atom, up to eight within 2 eV were run in every method. A d-block atom was also run from every high-spin filling of its s and d orbitals, and of their hybrids. Under about 100 eV, Hartree–Fock then made a like search of its own for the pair, and gives the lower of its two results. MP2 and CCSD(T) weren't run on that search's states. Since r²SCAN doesn't keep Tc's d⁵s², every method, with MP2 and CCSD(T), was also run under about 15 eV from the free atoms' Hartree–Fock orbitals, with Tc in that state and any spins opposed, and gives its lowest result. The turning point of a head-on collision with that energy in the centre-of-mass frame, by interpolating each method's energies. MP2 and CCSD(T) freeze the inner shells of heavy pairs. Hartree–Fock has no correlation, so it's also tallied apart. Pairs of noble gases missed our check against 26 curves of 14 pairs, which were fitted to the scattering of fast beams between 1954 and 1974, and mostly come from one review (Leonas, Sov. Phys. Usp. 15, 266 (1973)). At the middles of those curves, from 0.4 to 78 eV, r²SCAN's closest approach is off by a mean 5.4% (the mark was 5%, the signed mean is +3.7% and the worst 13%), CCSD(T)'s by 5.4% and the ZBL formula's by 9.7%. In its changes between pairs, of a mean 0.61 Å, r²SCAN is off by 21% (the mark was a third), with the right sign in 219 of the 222 over 0.1 Å. Other pairs are unchecked."}], "members": [{"member": "H", "r²SCAN": 0.435, "LDA": 0.435, "PBE0": 0.436, "ωB97M-V": 0.436, "Hartree–Fock": 0.435, "MP2": 0.436, "CCSD(T)": 0.435}, {"member": "He", "r²SCAN": 0.568, "LDA": 0.566, "PBE0": 0.569, "ωB97M-V": 0.569, "Hartree–Fock": 0.57, "MP2": 0.569, "CCSD(T)": 0.569}, {"member": "Li", "r²SCAN": 0.645, "LDA": 0.642, "PBE0": 0.646, "ωB97M-V": 0.646, "Hartree–Fock": 0.649, "MP2": 0.646, "CCSD(T)": 0.646}, {"member": "Be", "r²SCAN": 0.691, "LDA": 0.688, "PBE0": 0.692, "ωB97M-V": 0.692, "Hartree–Fock": 0.694, "MP2": 0.692, "CCSD(T)": 0.692}, {"member": "B", "r²SCAN": 0.717, "LDA": 0.714, "PBE0": 0.718, "ωB97M-V": 0.719, "Hartree–Fock": 0.721, "MP2": 0.718, "CCSD(T)": 0.718}, {"member": "C", "r²SCAN": 0.738, "LDA": 0.734, "PBE0": 0.738, "ωB97M-V": 0.739, "Hartree–Fock": 0.743, "MP2": 0.738, "CCSD(T)": 0.739}, {"member": "N", "r²SCAN": 0.758, "LDA": 0.753, "PBE0": 0.759, "ωB97M-V": 0.759, "Hartree–Fock": 0.766, "MP2": 0.758, "CCSD(T)": 0.759}, {"member": "O", "r²SCAN": 0.788, "LDA": 0.783, "PBE0": 0.789, "ωB97M-V": 0.789, "Hartree–Fock": 0.796, "MP2": 0.788, "CCSD(T)": 0.79}, {"member": "F", "r²SCAN": 0.82, "LDA": 0.815, "PBE0": 0.821, "ωB97M-V": 0.822, "Hartree–Fock": 0.827, "MP2": 0.821, "CCSD(T)": 0.822}, {"member": "Ne", "r²SCAN": 0.858, "LDA": 0.854, "PBE0": 0.859, "ωB97M-V": 0.859, "Hartree–Fock": 0.862, "MP2": 0.859, "CCSD(T)": 0.86}, {"member": "Na", "r²SCAN": 0.876, "LDA": 0.872, "PBE0": 0.876, "ωB97M-V": 0.877, "Hartree–Fock": 0.879, "MP2": 0.876, "CCSD(T)": 0.876}, {"member": "Mg", "r²SCAN": 0.89, "LDA": 0.887, "PBE0": 0.891, "ωB97M-V": 0.892, "Hartree–Fock": 0.893, "MP2": 0.89, "CCSD(T)": 0.891}, {"member": "Al", "r²SCAN": 0.897, "LDA": 0.894, "PBE0": 0.898, "ωB97M-V": 0.899, "Hartree–Fock": 0.901, "MP2": 0.898, "CCSD(T)": 0.898}, {"member": "Si", "r²SCAN": 0.902, "LDA": 0.898, "PBE0": 0.903, "ωB97M-V": 0.903, "Hartree–Fock": 0.907, "MP2": 0.902, "CCSD(T)": 0.903}, {"member": "P", "r²SCAN": 0.907, "LDA": 0.903, "PBE0": 0.908, "ωB97M-V": 0.908, "Hartree–Fock": 0.914, "MP2": 0.907, "CCSD(T)": 0.908}, {"member": "S", "r²SCAN": 0.921, "LDA": 0.916, "PBE0": 0.922, "ωB97M-V": 0.923, "Hartree–Fock": 0.928, "MP2": 0.921, "CCSD(T)": 0.922}, {"member": "Cl", "r²SCAN": 0.941, "LDA": 0.936, "PBE0": 0.942, "ωB97M-V": 0.942, "Hartree–Fock": 0.948, "MP2": 0.94, "CCSD(T)": 0.942}, {"member": "Ar", "r²SCAN": 0.975, "LDA": 0.97, "PBE0": 0.976, "ωB97M-V": 0.978, "Hartree–Fock": 0.983, "MP2": 0.976, "CCSD(T)": 0.977}, {"member": "K", "r²SCAN": 0.988, "LDA": 0.983, "PBE0": 0.989, "ωB97M-V": 0.991, "Hartree–Fock": 0.998, "MP2": 0.99, "CCSD(T)": 0.992}, {"member": "Ca", "r²SCAN": 0.993, "LDA": 0.989, "PBE0": 0.996, "ωB97M-V": 0.998, "Hartree–Fock": 1.006, "MP2": 0.997, "CCSD(T)": 1.0}, {"member": "Sc", "r²SCAN": 0.99, "LDA": 0.985, "PBE0": 0.992, "ωB97M-V": 0.994, "Hartree–Fock": 1.003, "MP2": 0.993, "CCSD(T)": 0.996}, {"member": "Ti", "r²SCAN": 0.988, "LDA": 0.982, "PBE0": 0.989, "ωB97M-V": 0.991, "Hartree–Fock": 1.001, "MP2": 0.989, "CCSD(T)": 0.992}, {"member": "V", "r²SCAN": 0.987, "LDA": 0.981, "PBE0": 0.989, "ωB97M-V": 0.99, "Hartree–Fock": 1.002, "MP2": 0.987, "CCSD(T)": 0.991}, {"member": "Cr", "r²SCAN": 0.989, "LDA": 0.983, "PBE0": 0.991, "ωB97M-V": 0.991, "Hartree–Fock": 1.005, "MP2": 0.986, "CCSD(T)": 0.992}, {"member": "Mn", "r²SCAN": 0.987, "LDA": 0.979, "PBE0": 0.989, "ωB97M-V": 0.99, "Hartree–Fock": 1.007, "MP2": 0.982, "CCSD(T)": 0.991}, {"member": "Fe", "r²SCAN": 0.983, "LDA": 0.977, "PBE0": 0.986, "ωB97M-V": 0.987, "Hartree–Fock": 1.001, "MP2": 0.983, "CCSD(T)": 0.988}, {"member": "Ni", "r²SCAN": 0.987, "LDA": 0.983, "PBE0": 0.989, "ωB97M-V": 0.99, "Hartree–Fock": 0.997, "MP2": 0.989, "CCSD(T)": 0.989}, {"member": "Cu", "r²SCAN": 0.994, "LDA": 0.992, "PBE0": 0.996, "ωB97M-V": 0.997, "Hartree–Fock": 0.998, "MP2": 0.996, "CCSD(T)": 0.996}, {"member": "Zn", "r²SCAN": 1.002, "LDA": 1.0, "PBE0": 1.004, "ωB97M-V": 1.005, "Hartree–Fock": 1.005, "MP2": 1.002, "CCSD(T)": 1.003}, {"member": "Ga", "r²SCAN": 1.004, "LDA": 1.001, "PBE0": 1.005, "ωB97M-V": 1.006, "Hartree–Fock": 1.007, "MP2": 1.003, "CCSD(T)": 1.004}, {"member": "Ge", "r²SCAN": 1.004, "LDA": 1.001, "PBE0": 1.006, "ωB97M-V": 1.006, "Hartree–Fock": 1.009, "MP2": 1.004, "CCSD(T)": 1.004}, {"member": "As", "r²SCAN": 1.005, "LDA": 1.001, "PBE0": 1.007, "ωB97M-V": 1.007, "Hartree–Fock": 1.011, "MP2": 1.004, "CCSD(T)": 1.005}, {"member": "Se", "r²SCAN": 1.016, "LDA": 1.011, "PBE0": 1.017, "ωB97M-V": 1.018, "Hartree–Fock": 1.021, "MP2": 1.014, "CCSD(T)": 1.016}, {"member": "Br", "r²SCAN": 1.032, "LDA": 1.027, "PBE0": 1.033, "ωB97M-V": 1.033, "Hartree–Fock": 1.037, "MP2": 1.032, "CCSD(T)": 1.033}, {"member": "Kr", "r²SCAN": 1.061, "LDA": 1.057, "PBE0": 1.062, "ωB97M-V": 1.063, "Hartree–Fock": 1.067, "MP2": 1.062, "CCSD(T)": 1.063}, {"member": "Rb", "r²SCAN": 1.072, "LDA": 1.068, "PBE0": 1.074, "ωB97M-V": 1.075, "Hartree–Fock": 1.081, "MP2": 1.073, "CCSD(T)": 1.075}, {"member": "Sr", "r²SCAN": 1.079, "LDA": 1.075, "PBE0": 1.081, "ωB97M-V": 1.083, "Hartree–Fock": 1.09, "MP2": 1.081, "CCSD(T)": 1.083}, {"member": "Y", "r²SCAN": 1.078, "LDA": 1.073, "PBE0": 1.08, "ωB97M-V": 1.081, "Hartree–Fock": 1.089, "MP2": 1.078, "CCSD(T)": 1.081}, {"member": "Zr", "r²SCAN": 1.078, "LDA": 1.072, "PBE0": 1.079, "ωB97M-V": 1.08, "Hartree–Fock": 1.089, "MP2": 1.077, "CCSD(T)": 1.08}, {"member": "Nb", "r²SCAN": 1.078, "LDA": 1.072, "PBE0": 1.079, "ωB97M-V": 1.079, "Hartree–Fock": 1.09, "MP2": 1.076, "CCSD(T)": 1.079}, {"member": "Mo", "r²SCAN": 1.081, "LDA": 1.074, "PBE0": 1.081, "ωB97M-V": 1.081, "Hartree–Fock": 1.094, "MP2": 1.078, "CCSD(T)": 1.081}, {"member": "Tc", "r²SCAN": 1.077, "LDA": 1.07, "PBE0": 1.077, "ωB97M-V": 1.078, "Hartree–Fock": 1.091, "MP2": 1.075, "CCSD(T)": 1.079}, {"member": "Ru", "r²SCAN": 1.077, "LDA": 1.071, "PBE0": 1.078, "ωB97M-V": 1.079, "Hartree–Fock": 1.089, "MP2": 1.076, "CCSD(T)": 1.079}, {"member": "Rh", "r²SCAN": 1.083, "LDA": 1.077, "PBE0": 1.085, "ωB97M-V": 1.085, "Hartree–Fock": 1.095, "MP2": 1.082, "CCSD(T)": 1.084}, {"member": "Pd", "r²SCAN": 1.094, "LDA": 1.09, "PBE0": 1.096, "ωB97M-V": 1.098, "Hartree–Fock": 1.102, "MP2": 1.094, "CCSD(T)": 1.096}, {"member": "Ag", "r²SCAN": 1.106, "LDA": 1.101, "PBE0": 1.107, "ωB97M-V": 1.108, "Hartree–Fock": 1.113, "MP2": 1.105, "CCSD(T)": 1.107}, {"member": "Cd", "r²SCAN": 1.114, "LDA": 1.111, "PBE0": 1.115, "ωB97M-V": 1.117, "Hartree–Fock": 1.119, "MP2": 1.114, "CCSD(T)": 1.116}, {"member": "In", "r²SCAN": 1.115, "LDA": 1.11, "PBE0": 1.116, "ωB97M-V": 1.117, "Hartree–Fock": 1.121, "MP2": 1.114, "CCSD(T)": 1.116}, {"member": "Sn", "r²SCAN": 1.114, "LDA": 1.109, "PBE0": 1.115, "ωB97M-V": 1.116, "Hartree–Fock": 1.121, "MP2": 1.113, "CCSD(T)": 1.115}, {"member": "Sb", "r²SCAN": 1.112, "LDA": 1.107, "PBE0": 1.113, "ωB97M-V": 1.114, "Hartree–Fock": 1.12, "MP2": 1.111, "CCSD(T)": 1.113}, {"member": "Te", "r²SCAN": 1.119, "LDA": 1.114, "PBE0": 1.12, "ωB97M-V": 1.121, "Hartree–Fock": 1.126, "MP2": 1.118, "CCSD(T)": 1.12}, {"member": "I", "r²SCAN": 1.131, "LDA": 1.125, "PBE0": 1.131, "ωB97M-V": 1.133, "Hartree–Fock": 1.138, "MP2": 1.129, "CCSD(T)": 1.131}, {"member": "Xe", "r²SCAN": 1.153, "LDA": 1.147, "PBE0": 1.154, "ωB97M-V": 1.155, "Hartree–Fock": 1.161, "MP2": 1.153, "CCSD(T)": 1.154}, {"member": "Cs", "r²SCAN": 1.157, "LDA": 1.152, "PBE0": 1.158, "ωB97M-V": 1.16, "Hartree–Fock": 1.168, "MP2": 1.16, "CCSD(T)": 1.161}, {"member": "Ba", "r²SCAN": 1.156, "LDA": 1.151, "PBE0": 1.158, "ωB97M-V": 1.16, "Hartree–Fock": 1.17, "MP2": 1.16, "CCSD(T)": 1.162}, {"member": "Lu", "r²SCAN": 1.109, "LDA": 1.105, "PBE0": 1.112, "ωB97M-V": 1.113, "Hartree–Fock": 1.119, "MP2": 1.108, "CCSD(T)": 1.112}, {"member": "Hf", "r²SCAN": 1.111, "LDA": 1.107, "PBE0": 1.113, "ωB97M-V": 1.114, "Hartree–Fock": 1.12, "MP2": 1.11, "CCSD(T)": 1.113}, {"member": "Ta", "r²SCAN": 1.112, "LDA": 1.107, "PBE0": 1.113, "ωB97M-V": 1.115, "Hartree–Fock": 1.122, "MP2": 1.11, "CCSD(T)": 1.113}, {"member": "W", "r²SCAN": 1.115, "LDA": 1.109, "PBE0": 1.117, "ωB97M-V": 1.117, "Hartree–Fock": 1.127, "MP2": 1.113, "CCSD(T)": 1.116}, {"member": "Re", "r²SCAN": 1.117, "LDA": 1.11, "PBE0": 1.118, "ωB97M-V": 1.119, "Hartree–Fock": 1.13, "MP2": 1.121, "CCSD(T)": 1.123}, {"member": "Os", "r²SCAN": 1.116, "LDA": 1.11, "PBE0": 1.117, "ωB97M-V": 1.118, "Hartree–Fock": 1.127, "MP2": 1.118, "CCSD(T)": 1.12}, {"member": "Ir", "r²SCAN": 1.12, "LDA": 1.114, "PBE0": 1.121, "ωB97M-V": 1.122, "Hartree–Fock": 1.132, "MP2": 1.121, "CCSD(T)": 1.123}, {"member": "Pt", "r²SCAN": 1.13, "LDA": 1.125, "PBE0": 1.132, "ωB97M-V": 1.133, "Hartree–Fock": 1.14, "MP2": 1.131, "CCSD(T)": 1.133}, {"member": "Au", "r²SCAN": 1.145, "LDA": 1.141, "PBE0": 1.147, "ωB97M-V": 1.148, "Hartree–Fock": 1.153, "MP2": 1.146, "CCSD(T)": 1.148}, {"member": "Hg", "r²SCAN": 1.159, "LDA": 1.155, "PBE0": 1.161, "ωB97M-V": 1.162, "Hartree–Fock": 1.164, "MP2": 1.16, "CCSD(T)": 1.162}, {"member": "Tl", "r²SCAN": 1.161, "LDA": 1.157, "PBE0": 1.162, "ωB97M-V": 1.163, "Hartree–Fock": 1.167, "MP2": 1.161, "CCSD(T)": 1.163}, {"member": "Pb", "r²SCAN": 1.163, "LDA": 1.158, "PBE0": 1.163, "ωB97M-V": 1.164, "Hartree–Fock": 1.17, "MP2": 1.162, "CCSD(T)": 1.164}, {"member": "Bi", "r²SCAN": 1.163, "LDA": 1.157, "PBE0": 1.164, "ωB97M-V": 1.164, "Hartree–Fock": 1.171, "MP2": 1.162, "CCSD(T)": 1.164}], "agreement": {"margin": 0.005, "all methods but Hartree–Fock": {"on_each_member's_sign": {"agree": 68, "disagree": 0}, "on_each_pair's_order": {"agree": 2115, "disagree": 0, "too_close_to_tell": 163}}, "all methods": {"on_each_member's_sign": {"agree": 68, "disagree": 0}, "on_each_pair's_order": {"agree": 2094, "disagree": 5, "too_close_to_tell": 179}}, "LDA against r²SCAN": {"on_each_member's_sign": {"agree": 68, "disagree": 0}, "on_each_pair's_order": {"agree": 2131, "disagree": 0, "too_close_to_tell": 147}, "mean_difference": -0.00465, "mean_absolute_difference_as_percent_of_the_mean_size": 0.5, "mean_absolute_difference_in_changes_between_members_as_percent_of_their_mean_size": 0.9}, "PBE0 against r²SCAN": {"on_each_member's_sign": {"agree": 68, "disagree": 0}, "on_each_pair's_order": {"agree": 2133, "disagree": 0, "too_close_to_tell": 145}, "mean_difference": 0.00129, "mean_absolute_difference_as_percent_of_the_mean_size": 0.1, "mean_absolute_difference_in_changes_between_members_as_percent_of_their_mean_size": 0.4}, "ωB97M-V against r²SCAN": {"on_each_member's_sign": {"agree": 68, "disagree": 0}, "on_each_pair's_order": {"agree": 2130, "disagree": 0, "too_close_to_tell": 148}, "mean_difference": 0.00219, "mean_absolute_difference_as_percent_of_the_mean_size": 0.2, "mean_absolute_difference_in_changes_between_members_as_percent_of_their_mean_size": 0.7}, "MP2 against r²SCAN": {"on_each_member's_sign": {"agree": 68, "disagree": 0}, "on_each_pair's_order": {"agree": 2130, "disagree": 0, "too_close_to_tell": 148}, "mean_difference": 8.82e-05, "mean_absolute_difference_as_percent_of_the_mean_size": 0.1, "mean_absolute_difference_in_changes_between_members_as_percent_of_their_mean_size": 1.1}, "CCSD(T) against r²SCAN": {"on_each_member's_sign": {"agree": 68, "disagree": 0}, "on_each_pair's_order": {"agree": 2123, "disagree": 0, "too_close_to_tell": 155}, "mean_difference": 0.002, "mean_absolute_difference_as_percent_of_the_mean_size": 0.2, "mean_absolute_difference_in_changes_between_members_as_percent_of_their_mean_size": 1.1}, "Hartree–Fock against r²SCAN": {"on_each_member's_sign": {"agree": 68, "disagree": 0}, "on_each_pair's_order": {"agree": 2106, "disagree": 1, "too_close_to_tell": 171}, "mean_difference": 0.00835, "mean_absolute_difference_as_percent_of_the_mean_size": 0.8, "mean_absolute_difference_in_changes_between_members_as_percent_of_their_mean_size": 2.9}}}, {"quantity": "the closest approach at 100 eV less the ZBL formula's, in % of that", "methods_and_checks": [{"for": ["H", "He", "Li", "Be", "B", "C", "N", "O", "F", "Ne", "Na", "Mg", "Al", "Si", "P", "S", "Cl", "Ar", "K", "Ca", "Sc", "Ti", "V", "Cr", "Mn", "Fe", "Ni", "Cu", "Zn", "Ga", "Ge", "As", "Se", "Br", "Kr", "Rb", "Sr", "Y", "Zr", "Nb", "Mo", "Ru", "Rh", "Pd", "Ag", "Cd", "In", "Sn", "Sb", "Te", "I", "Xe", "Cs", "Ba", "Lu", "Hf", "Ta", "W", "Re", "Os", "Ir", "Pt", "Au", "Hg", "Tl", "Pb", "Bi"], "about": "All-electron calculations in PySCF, spin-unrestricted, with scalar relativity (spin-free X2C), Gaussian nuclei, density fitting and no spin–orbit coupling. The basis is Dyall's uncontracted all-electron triple-zeta one, to which we added even-tempered diffuse functions, and d and f functions in its gaps. It has no counterpoise correction. Of the functionals, r²SCAN is the main one, and only ωB97M-V has a term for dispersion. At each distance r²SCAN searched the spins and the numbers of filled σ, π, δ and φ orbitals, in the like double-zeta basis, with real orbitals and the symmetry C2v. It moved one electron at a time, tried the neighbouring distances' configurations and orbitals, and tried opposite spins on the two atoms. The other methods ranked up to twelve of its configurations within 2 eV of its lowest, in that basis. Its own lowest few and each of theirs were then run in the triple-zeta basis, where each method gives its lowest. They all start from r²SCAN's orbitals, so they can miss a state that it puts higher or lacks, as where Hartree–Fock would part the two spins further, or slide into another of the same symmetry. No solution's stability was tested, so one may be a saddle point, and too high. For each free atom, up to eight within 2 eV were run in every method. A d-block atom was also run from every high-spin filling of its s and d orbitals, and of their hybrids. Under about 100 eV, Hartree–Fock then made a like search of its own for the pair, and gives the lower of its two results. MP2 and CCSD(T) weren't run on that search's states. The turning point of a head-on collision with that energy in the centre-of-mass frame, by interpolating each method's energies. MP2 and CCSD(T) freeze the inner shells of heavy pairs. Hartree–Fock has no correlation, so it's also tallied apart. Pairs of noble gases missed our check against 26 curves of 14 pairs, which were fitted to the scattering of fast beams between 1954 and 1974, and mostly come from one review (Leonas, Sov. Phys. Usp. 15, 266 (1973)). At the middles of those curves, from 0.4 to 78 eV, r²SCAN's closest approach is off by a mean 5.4% (the mark was 5%, the signed mean is +3.7% and the worst 13%), CCSD(T)'s by 5.4% and the ZBL formula's by 9.7%. In its changes between pairs, of a mean 0.61 Å, r²SCAN is off by 21% (the mark was a third), with the right sign in 219 of the 222 over 0.1 Å. Other pairs are unchecked."}, {"for": ["Tc"], "about": "All-electron calculations in PySCF, spin-unrestricted, with scalar relativity (spin-free X2C), Gaussian nuclei, density fitting and no spin–orbit coupling. The basis is Dyall's uncontracted all-electron triple-zeta one, to which we added even-tempered diffuse functions, and d and f functions in its gaps. It has no counterpoise correction. Of the functionals, r²SCAN is the main one, and only ωB97M-V has a term for dispersion. At each distance r²SCAN searched the spins and the numbers of filled σ, π, δ and φ orbitals, in the like double-zeta basis, with real orbitals and the symmetry C2v. It moved one electron at a time, tried the neighbouring distances' configurations and orbitals, and tried opposite spins on the two atoms. The other methods ranked up to twelve of its configurations within 2 eV of its lowest, in that basis. Its own lowest few and each of theirs were then run in the triple-zeta basis, where each method gives its lowest. They all start from r²SCAN's orbitals, so they can miss a state that it puts higher or lacks, as where Hartree–Fock would part the two spins further, or slide into another of the same symmetry. No solution's stability was tested, so one may be a saddle point, and too high. For each free atom, up to eight within 2 eV were run in every method. A d-block atom was also run from every high-spin filling of its s and d orbitals, and of their hybrids. Under about 100 eV, Hartree–Fock then made a like search of its own for the pair, and gives the lower of its two results. MP2 and CCSD(T) weren't run on that search's states. Since r²SCAN doesn't keep Tc's d⁵s², every method, with MP2 and CCSD(T), was also run under about 15 eV from the free atoms' Hartree–Fock orbitals, with Tc in that state and any spins opposed, and gives its lowest result. The turning point of a head-on collision with that energy in the centre-of-mass frame, by interpolating each method's energies. MP2 and CCSD(T) freeze the inner shells of heavy pairs. Hartree–Fock has no correlation, so it's also tallied apart. Pairs of noble gases missed our check against 26 curves of 14 pairs, which were fitted to the scattering of fast beams between 1954 and 1974, and mostly come from one review (Leonas, Sov. Phys. Usp. 15, 266 (1973)). At the middles of those curves, from 0.4 to 78 eV, r²SCAN's closest approach is off by a mean 5.4% (the mark was 5%, the signed mean is +3.7% and the worst 13%), CCSD(T)'s by 5.4% and the ZBL formula's by 9.7%. In its changes between pairs, of a mean 0.61 Å, r²SCAN is off by 21% (the mark was a third), with the right sign in 219 of the 222 over 0.1 Å. Other pairs are unchecked."}], "members": [{"member": "H", "r²SCAN": -10.8, "LDA": -10.8, "PBE0": -10.8, "ωB97M-V": -10.8, "Hartree–Fock": -10.8, "MP2": -10.8, "CCSD(T)": -10.9}, {"member": "He", "r²SCAN": -6.4, "LDA": -6.7, "PBE0": -6.3, "ωB97M-V": -6.2, "Hartree–Fock": -6.1, "MP2": -6.3, "CCSD(T)": -6.2}, {"member": "Li", "r²SCAN": -5.2, "LDA": -5.6, "PBE0": -5.1, "ωB97M-V": -5.0, "Hartree–Fock": -4.6, "MP2": -5.1, "CCSD(T)": -5.0}, {"member": "Be", "r²SCAN": -5.8, "LDA": -6.2, "PBE0": -5.6, "ωB97M-V": -5.6, "Hartree–Fock": -5.4, "MP2": -5.7, "CCSD(T)": -5.6}, {"member": "B", "r²SCAN": -7.4, "LDA": -7.8, "PBE0": -7.3, "ωB97M-V": -7.2, "Hartree–Fock": -6.9, "MP2": -7.4, "CCSD(T)": -7.2}, {"member": "C", "r²SCAN": -8.7, "LDA": -9.2, "PBE0": -8.6, "ωB97M-V": -8.6, "Hartree–Fock": -8.0, "MP2": -8.7, "CCSD(T)": -8.6}, {"member": "N", "r²SCAN": -9.4, "LDA": -10.0, "PBE0": -9.3, "ωB97M-V": -9.3, "Hartree–Fock": -8.5, "MP2": -9.4, "CCSD(T)": -9.3}, {"member": "O", "r²SCAN": -8.5, "LDA": -9.1, "PBE0": -8.4, "ωB97M-V": -8.4, "Hartree–Fock": -7.6, "MP2": -8.5, "CCSD(T)": -8.3}, {"member": "F", "r²SCAN": -7.1, "LDA": -7.6, "PBE0": -7.0, "ωB97M-V": -6.9, "Hartree–Fock": -6.4, "MP2": -7.1, "CCSD(T)": -6.9}, {"member": "Ne", "r²SCAN": -4.8, "LDA": -5.3, "PBE0": -4.8, "ωB97M-V": -4.7, "Hartree–Fock": -4.5, "MP2": -4.8, "CCSD(T)": -4.7}, {"member": "Na", "r²SCAN": -4.8, "LDA": -5.2, "PBE0": -4.7, "ωB97M-V": -4.6, "Hartree–Fock": -4.4, "MP2": -4.7, "CCSD(T)": -4.7}, {"member": "Mg", "r²SCAN": -4.9, "LDA": -5.2, "PBE0": -4.7, "ωB97M-V": -4.6, "Hartree–Fock": -4.5, "MP2": -4.8, "CCSD(T)": -4.7}, {"member": "Al", "r²SCAN": -5.5, "LDA": -5.9, "PBE0": -5.4, "ωB97M-V": -5.3, "Hartree–Fock": -5.1, "MP2": -5.5, "CCSD(T)": -5.4}, {"member": "Si", "r²SCAN": -6.3, "LDA": -6.7, "PBE0": -6.2, "ωB97M-V": -6.1, "Hartree–Fock": -5.8, "MP2": -6.3, "CCSD(T)": -6.2}, {"member": "P", "r²SCAN": -6.9, "LDA": -7.4, "PBE0": -6.8, "ωB97M-V": -6.8, "Hartree–Fock": -6.2, "MP2": -7.0, "CCSD(T)": -6.8}, {"member": "S", "r²SCAN": -6.6, "LDA": -7.1, "PBE0": -6.5, "ωB97M-V": -6.4, "Hartree–Fock": -5.9, "MP2": -6.6, "CCSD(T)": -6.5}, {"member": "Cl", "r²SCAN": -5.6, "LDA": -6.1, "PBE0": -5.5, "ωB97M-V": -5.4, "Hartree–Fock": -4.9, "MP2": -5.6, "CCSD(T)": -5.5}, {"member": "Ar", "r²SCAN": -3.1, "LDA": -3.6, "PBE0": -3.0, "ωB97M-V": -2.9, "Hartree–Fock": -2.3, "MP2": -3.0, "CCSD(T)": -2.9}, {"member": "K", "r²SCAN": -2.8, "LDA": -3.3, "PBE0": -2.6, "ωB97M-V": -2.5, "Hartree–Fock": -1.7, "MP2": -2.5, "CCSD(T)": -2.4}, {"member": "Ca", "r²SCAN": -3.1, "LDA": -3.5, "PBE0": -2.8, "ωB97M-V": -2.6, "Hartree–Fock": -1.8, "MP2": -2.7, "CCSD(T)": -2.4}, {"member": "Sc", "r²SCAN": -4.1, "LDA": -4.6, "PBE0": -3.9, "ωB97M-V": -3.7, "Hartree–Fock": -2.9, "MP2": -3.8, "CCSD(T)": -3.6}, {"member": "Ti", "r²SCAN": -5.1, "LDA": -5.7, "PBE0": -4.9, "ωB97M-V": -4.8, "Hartree–Fock": -3.8, "MP2": -4.9, "CCSD(T)": -4.6}, {"member": "V", "r²SCAN": -5.8, "LDA": -6.4, "PBE0": -5.7, "ωB97M-V": -5.6, "Hartree–Fock": -4.4, "MP2": -5.8, "CCSD(T)": -5.5}, {"member": "Cr", "r²SCAN": -6.3, "LDA": -6.9, "PBE0": -6.1, "ωB97M-V": -6.1, "Hartree–Fock": -4.8, "MP2": -6.5, "CCSD(T)": -6.1}, {"member": "Mn", "r²SCAN": -7.1, "LDA": -7.8, "PBE0": -6.8, "ωB97M-V": -6.8, "Hartree–Fock": -5.2, "MP2": -7.5, "CCSD(T)": -6.7}, {"member": "Fe", "r²SCAN": -8.0, "LDA": -8.6, "PBE0": -7.8, "ωB97M-V": -7.7, "Hartree–Fock": -6.3, "MP2": -8.0, "CCSD(T)": -7.6}, {"member": "Ni", "r²SCAN": -8.7, "LDA": -9.0, "PBE0": -8.5, "ωB97M-V": -8.4, "Hartree–Fock": -7.7, "MP2": -8.5, "CCSD(T)": -8.5}, {"member": "Cu", "r²SCAN": -8.5, "LDA": -8.7, "PBE0": -8.3, "ωB97M-V": -8.2, "Hartree–Fock": -8.1, "MP2": -8.4, "CCSD(T)": -8.4}, {"member": "Zn", "r²SCAN": -8.2, "LDA": -8.4, "PBE0": -8.1, "ωB97M-V": -8.0, "Hartree–Fock": -8.0, "MP2": -8.2, "CCSD(T)": -8.2}, {"member": "Ga", "r²SCAN": -8.5, "LDA": -8.8, "PBE0": -8.4, "ωB97M-V": -8.3, "Hartree–Fock": -8.2, "MP2": -8.6, "CCSD(T)": -8.5}, {"member": "Ge", "r²SCAN": -8.9, "LDA": -9.2, "PBE0": -8.8, "ωB97M-V": -8.7, "Hartree–Fock": -8.5, "MP2": -9.0, "CCSD(T)": -8.9}, {"member": "As", "r²SCAN": -9.2, "LDA": -9.6, "PBE0": -9.1, "ωB97M-V": -9.1, "Hartree–Fock": -8.7, "MP2": -9.3, "CCSD(T)": -9.2}, {"member": "Se", "r²SCAN": -8.7, "LDA": -9.1, "PBE0": -8.6, "ωB97M-V": -8.5, "Hartree–Fock": -8.2, "MP2": -8.8, "CCSD(T)": -8.7}, {"member": "Br", "r²SCAN": -7.6, "LDA": -8.0, "PBE0": -7.5, "ωB97M-V": -7.5, "Hartree–Fock": -7.1, "MP2": -7.6, "CCSD(T)": -7.5}, {"member": "Kr", "r²SCAN": -5.3, "LDA": -5.8, "PBE0": -5.3, "ωB97M-V": -5.1, "Hartree–Fock": -4.8, "MP2": -5.3, "CCSD(T)": -5.2}, {"member": "Rb", "r²SCAN": -4.7, "LDA": -5.1, "PBE0": -4.6, "ωB97M-V": -4.5, "Hartree–Fock": -4.0, "MP2": -4.6, "CCSD(T)": -4.5}, {"member": "Sr", "r²SCAN": -4.5, "LDA": -4.8, "PBE0": -4.3, "ωB97M-V": -4.1, "Hartree–Fock": -3.5, "MP2": -4.3, "CCSD(T)": -4.1}, {"member": "Y", "r²SCAN": -4.9, "LDA": -5.3, "PBE0": -4.8, "ωB97M-V": -4.7, "Hartree–Fock": -3.9, "MP2": -4.9, "CCSD(T)": -4.7}, {"member": "Zr", "r²SCAN": -5.2, "LDA": -5.7, "PBE0": -5.2, "ωB97M-V": -5.0, "Hartree–Fock": -4.3, "MP2": -5.3, "CCSD(T)": -5.0}, {"member": "Nb", "r²SCAN": -5.5, "LDA": -6.1, "PBE0": -5.5, "ωB97M-V": -5.5, "Hartree–Fock": -4.5, "MP2": -5.8, "CCSD(T)": -5.5}, {"member": "Mo", "r²SCAN": -5.6, "LDA": -6.2, "PBE0": -5.6, "ωB97M-V": -5.6, "Hartree–Fock": -4.5, "MP2": -5.8, "CCSD(T)": -5.6}, {"member": "Tc", "r²SCAN": -6.3, "LDA": -6.9, "PBE0": -6.2, "ωB97M-V": -6.2, "Hartree–Fock": -5.0, "MP2": -6.4, "CCSD(T)": -6.1}, {"member": "Ru", "r²SCAN": -6.5, "LDA": -7.1, "PBE0": -6.4, "ωB97M-V": -6.4, "Hartree–Fock": -5.5, "MP2": -6.7, "CCSD(T)": -6.4}, {"member": "Rh", "r²SCAN": -6.3, "LDA": -6.8, "PBE0": -6.1, "ωB97M-V": -6.1, "Hartree–Fock": -5.3, "MP2": -6.4, "CCSD(T)": -6.2}, {"member": "Pd", "r²SCAN": -5.6, "LDA": -6.0, "PBE0": -5.4, "ωB97M-V": -5.3, "Hartree–Fock": -4.9, "MP2": -5.6, "CCSD(T)": -5.5}, {"member": "Ag", "r²SCAN": -4.9, "LDA": -5.2, "PBE0": -4.7, "ωB97M-V": -4.6, "Hartree–Fock": -4.2, "MP2": -4.9, "CCSD(T)": -4.8}, {"member": "Cd", "r²SCAN": -4.4, "LDA": -4.7, "PBE0": -4.3, "ωB97M-V": -4.2, "Hartree–Fock": -4.0, "MP2": -4.4, "CCSD(T)": -4.2}, {"member": "In", "r²SCAN": -4.6, "LDA": -5.0, "PBE0": -4.5, "ωB97M-V": -4.4, "Hartree–Fock": -4.1, "MP2": -4.6, "CCSD(T)": -4.5}, {"member": "Sn", "r²SCAN": -4.9, "LDA": -5.3, "PBE0": -4.9, "ωB97M-V": -4.8, "Hartree–Fock": -4.3, "MP2": -5.0, "CCSD(T)": -4.9}, {"member": "Sb", "r²SCAN": -5.3, "LDA": -5.8, "PBE0": -5.2, "ωB97M-V": -5.1, "Hartree–Fock": -4.6, "MP2": -5.4, "CCSD(T)": -5.2}, {"member": "Te", "r²SCAN": -5.0, "LDA": -5.4, "PBE0": -4.9, "ωB97M-V": -4.8, "Hartree–Fock": -4.4, "MP2": -5.0, "CCSD(T)": -4.9}, {"member": "I", "r²SCAN": -4.2, "LDA": -4.7, "PBE0": -4.1, "ωB97M-V": -4.0, "Hartree–Fock": -3.6, "MP2": -4.3, "CCSD(T)": -4.1}, {"member": "Xe", "r²SCAN": -2.5, "LDA": -3.0, "PBE0": -2.5, "ωB97M-V": -2.3, "Hartree–Fock": -1.8, "MP2": -2.6, "CCSD(T)": -2.4}, {"member": "Cs", "r²SCAN": -2.4, "LDA": -2.9, "PBE0": -2.3, "ωB97M-V": -2.2, "Hartree–Fock": -1.5, "MP2": -2.2, "CCSD(T)": -2.0}, {"member": "Ba", "r²SCAN": -2.7, "LDA": -3.1, "PBE0": -2.5, "ωB97M-V": -2.4, "Hartree–Fock": -1.6, "MP2": -2.4, "CCSD(T)": -2.2}, {"member": "Lu", "r²SCAN": -9.2, "LDA": -9.6, "PBE0": -9.1, "ωB97M-V": -9.0, "Hartree–Fock": -8.5, "MP2": -9.3, "CCSD(T)": -9.1}, {"member": "Hf", "r²SCAN": -9.3, "LDA": -9.6, "PBE0": -9.1, "ωB97M-V": -9.0, "Hartree–Fock": -8.5, "MP2": -9.4, "CCSD(T)": -9.1}, {"member": "Ta", "r²SCAN": -9.3, "LDA": -9.8, "PBE0": -9.2, "ωB97M-V": -9.1, "Hartree–Fock": -8.5, "MP2": -9.5, "CCSD(T)": -9.2}, {"member": "W", "r²SCAN": -9.2, "LDA": -9.7, "PBE0": -9.1, "ωB97M-V": -9.1, "Hartree–Fock": -8.3, "MP2": -9.4, "CCSD(T)": -9.2}, {"member": "Re", "r²SCAN": -9.2, "LDA": -9.7, "PBE0": -9.1, "ωB97M-V": -9.0, "Hartree–Fock": -8.1, "MP2": -8.9, "CCSD(T)": -8.7}, {"member": "Os", "r²SCAN": -9.4, "LDA": -9.9, "PBE0": -9.3, "ωB97M-V": -9.2, "Hartree–Fock": -8.5, "MP2": -9.2, "CCSD(T)": -9.1}, {"member": "Ir", "r²SCAN": -9.2, "LDA": -9.7, "PBE0": -9.1, "ωB97M-V": -9.0, "Hartree–Fock": -8.3, "MP2": -9.1, "CCSD(T)": -8.9}, {"member": "Pt", "r²SCAN": -8.5, "LDA": -8.9, "PBE0": -8.4, "ωB97M-V": -8.3, "Hartree–Fock": -7.7, "MP2": -8.5, "CCSD(T)": -8.3}, {"member": "Au", "r²SCAN": -7.4, "LDA": -7.8, "PBE0": -7.3, "ωB97M-V": -7.2, "Hartree–Fock": -6.8, "MP2": -7.4, "CCSD(T)": -7.2}, {"member": "Hg", "r²SCAN": -6.4, "LDA": -6.7, "PBE0": -6.3, "ωB97M-V": -6.2, "Hartree–Fock": -6.0, "MP2": -6.4, "CCSD(T)": -6.2}, {"member": "Tl", "r²SCAN": -6.4, "LDA": -6.8, "PBE0": -6.3, "ωB97M-V": -6.2, "Hartree–Fock": -5.9, "MP2": -6.4, "CCSD(T)": -6.3}, {"member": "Pb", "r²SCAN": -6.4, "LDA": -6.8, "PBE0": -6.3, "ωB97M-V": -6.3, "Hartree–Fock": -5.8, "MP2": -6.5, "CCSD(T)": -6.3}, {"member": "Bi", "r²SCAN": -6.5, "LDA": -7.0, "PBE0": -6.5, "ωB97M-V": -6.4, "Hartree–Fock": -5.9, "MP2": -6.6, "CCSD(T)": -6.4}], "agreement": {"margin": 0.5, "all methods but Hartree–Fock": {"on_each_member's_sign": {"agree": 68, "disagree": 0}, "on_each_pair's_order": {"agree": 1848, "disagree": 0, "too_close_to_tell": 430}}, "all methods": {"on_each_member's_sign": {"agree": 68, "disagree": 0}, "on_each_pair's_order": {"agree": 1734, "disagree": 10, "too_close_to_tell": 534}}, "LDA against r²SCAN": {"on_each_member's_sign": {"agree": 68, "disagree": 0}, "on_each_pair's_order": {"agree": 1890, "disagree": 0, "too_close_to_tell": 388}, "mean_difference": -0.44, "mean_absolute_difference_as_percent_of_the_mean_size": 6.9, "mean_absolute_difference_in_changes_between_members_as_percent_of_their_mean_size": 5.5}, "PBE0 against r²SCAN": {"on_each_member's_sign": {"agree": 68, "disagree": 0}, "on_each_pair's_order": {"agree": 1895, "disagree": 0, "too_close_to_tell": 383}, "mean_difference": 0.115, "mean_absolute_difference_as_percent_of_the_mean_size": 1.8, "mean_absolute_difference_in_changes_between_members_as_percent_of_their_mean_size": 2.9}, "ωB97M-V against r²SCAN": {"on_each_member's_sign": {"agree": 68, "disagree": 0}, "on_each_pair's_order": {"agree": 1898, "disagree": 0, "too_close_to_tell": 380}, "mean_difference": 0.199, "mean_absolute_difference_as_percent_of_the_mean_size": 3.1, "mean_absolute_difference_in_changes_between_members_as_percent_of_their_mean_size": 3.9}, "MP2 against r²SCAN": {"on_each_member's_sign": {"agree": 68, "disagree": 0}, "on_each_pair's_order": {"agree": 1889, "disagree": 0, "too_close_to_tell": 389}, "mean_difference": 0.00294, "mean_absolute_difference_as_percent_of_the_mean_size": 1.6, "mean_absolute_difference_in_changes_between_members_as_percent_of_their_mean_size": 6.7}, "CCSD(T) against r²SCAN": {"on_each_member's_sign": {"agree": 68, "disagree": 0}, "on_each_pair's_order": {"agree": 1880, "disagree": 0, "too_close_to_tell": 398}, "mean_difference": 0.175, "mean_absolute_difference_as_percent_of_the_mean_size": 2.8, "mean_absolute_difference_in_changes_between_members_as_percent_of_their_mean_size": 6.7}, "Hartree–Fock against r²SCAN": {"on_each_member's_sign": {"agree": 68, "disagree": 0}, "on_each_pair's_order": {"agree": 1766, "disagree": 7, "too_close_to_tell": 505}, "mean_difference": 0.76, "mean_absolute_difference_as_percent_of_the_mean_size": 11.9, "mean_absolute_difference_in_changes_between_members_as_percent_of_their_mean_size": 16.9}}}, {"quantity": "the closest approach at 1000 eV, in Å", "methods_and_checks": [{"for": ["H", "He", "Li", "Be", "B", "C", "N", "O", "F", "Ne", "Na", "Mg", "Al", "Si", "P", "S", "Cl", "Ar", "K", "Ca", "Sc", "Ti", "V", "Cr", "Mn", "Fe", "Ni", "Cu", "Zn", "Ga", "Ge", "As", "Se", "Br", "Kr", "Rb", "Sr", "Y", "Zr", "Nb", "Mo", "Ru", "Rh", "Pd", "Ag", "Cd", "In", "Sn", "Sb", "Te", "I", "Xe", "Cs", "Ba", "Lu", "Hf", "Ta", "W", "Re", "Os", "Ir", "Pt", "Au", "Hg", "Tl", "Pb", "Bi"], "about": "All-electron calculations in PySCF, spin-unrestricted, with scalar relativity (spin-free X2C), Gaussian nuclei, density fitting and no spin–orbit coupling. The basis is Dyall's uncontracted all-electron triple-zeta one, to which we added even-tempered diffuse functions, and d and f functions in its gaps. It has no counterpoise correction. Of the functionals, r²SCAN is the main one, and only ωB97M-V has a term for dispersion. At each distance r²SCAN searched the spins and the numbers of filled σ, π, δ and φ orbitals, in the like double-zeta basis, with real orbitals and the symmetry C2v. It moved one electron at a time, tried the neighbouring distances' configurations and orbitals, and tried opposite spins on the two atoms. The other methods ranked up to twelve of its configurations within 2 eV of its lowest, in that basis. Its own lowest few and each of theirs were then run in the triple-zeta basis, where each method gives its lowest. They all start from r²SCAN's orbitals, so they can miss a state that it puts higher or lacks, as where Hartree–Fock would part the two spins further, or slide into another of the same symmetry. No solution's stability was tested, so one may be a saddle point, and too high. For each free atom, up to eight within 2 eV were run in every method. A d-block atom was also run from every high-spin filling of its s and d orbitals, and of their hybrids. Under about 100 eV, Hartree–Fock then made a like search of its own for the pair, and gives the lower of its two results. MP2 and CCSD(T) weren't run on that search's states. The turning point of a head-on collision with that energy in the centre-of-mass frame, by interpolating each method's energies. MP2 and CCSD(T) freeze the inner shells of heavy pairs. Hartree–Fock has no correlation, so it's also tallied apart. Pairs of noble gases missed our check against 26 curves of 14 pairs, which were fitted to the scattering of fast beams between 1954 and 1974, and mostly come from one review (Leonas, Sov. Phys. Usp. 15, 266 (1973)). At the middles of those curves, from 0.4 to 78 eV, r²SCAN's closest approach is off by a mean 5.4% (the mark was 5%, the signed mean is +3.7% and the worst 13%), CCSD(T)'s by 5.4% and the ZBL formula's by 9.7%. In its changes between pairs, of a mean 0.61 Å, r²SCAN is off by 21% (the mark was a third), with the right sign in 219 of the 222 over 0.1 Å. Other pairs are unchecked."}, {"for": ["Tc"], "about": "All-electron calculations in PySCF, spin-unrestricted, with scalar relativity (spin-free X2C), Gaussian nuclei, density fitting and no spin–orbit coupling. The basis is Dyall's uncontracted all-electron triple-zeta one, to which we added even-tempered diffuse functions, and d and f functions in its gaps. It has no counterpoise correction. Of the functionals, r²SCAN is the main one, and only ωB97M-V has a term for dispersion. At each distance r²SCAN searched the spins and the numbers of filled σ, π, δ and φ orbitals, in the like double-zeta basis, with real orbitals and the symmetry C2v. It moved one electron at a time, tried the neighbouring distances' configurations and orbitals, and tried opposite spins on the two atoms. The other methods ranked up to twelve of its configurations within 2 eV of its lowest, in that basis. Its own lowest few and each of theirs were then run in the triple-zeta basis, where each method gives its lowest. They all start from r²SCAN's orbitals, so they can miss a state that it puts higher or lacks, as where Hartree–Fock would part the two spins further, or slide into another of the same symmetry. No solution's stability was tested, so one may be a saddle point, and too high. For each free atom, up to eight within 2 eV were run in every method. A d-block atom was also run from every high-spin filling of its s and d orbitals, and of their hybrids. Under about 100 eV, Hartree–Fock then made a like search of its own for the pair, and gives the lower of its two results. MP2 and CCSD(T) weren't run on that search's states. Since r²SCAN doesn't keep Tc's d⁵s², every method, with MP2 and CCSD(T), was also run under about 15 eV from the free atoms' Hartree–Fock orbitals, with Tc in that state and any spins opposed, and gives its lowest result. The turning point of a head-on collision with that energy in the centre-of-mass frame, by interpolating each method's energies. MP2 and CCSD(T) freeze the inner shells of heavy pairs. Hartree–Fock has no correlation, so it's also tallied apart. Pairs of noble gases missed our check against 26 curves of 14 pairs, which were fitted to the scattering of fast beams between 1954 and 1974, and mostly come from one review (Leonas, Sov. Phys. Usp. 15, 266 (1973)). At the middles of those curves, from 0.4 to 78 eV, r²SCAN's closest approach is off by a mean 5.4% (the mark was 5%, the signed mean is +3.7% and the worst 13%), CCSD(T)'s by 5.4% and the ZBL formula's by 9.7%. In its changes between pairs, of a mean 0.61 Å, r²SCAN is off by 21% (the mark was a third), with the right sign in 219 of the 222 over 0.1 Å. Other pairs are unchecked."}], "members": [{"member": "H", "r²SCAN": 0.163, "LDA": 0.163, "PBE0": 0.163, "ωB97M-V": 0.163, "Hartree–Fock": 0.163, "MP2": 0.163, "CCSD(T)": 0.163}, {"member": "He", "r²SCAN": 0.227, "LDA": 0.227, "PBE0": 0.227, "ωB97M-V": 0.227, "Hartree–Fock": 0.227, "MP2": 0.227, "CCSD(T)": 0.227}, {"member": "Li", "r²SCAN": 0.269, "LDA": 0.269, "PBE0": 0.269, "ωB97M-V": 0.269, "Hartree–Fock": 0.269, "MP2": 0.269, "CCSD(T)": 0.269}, {"member": "Be", "r²SCAN": 0.302, "LDA": 0.302, "PBE0": 0.302, "ωB97M-V": 0.302, "Hartree–Fock": 0.302, "MP2": 0.302, "CCSD(T)": 0.302}, {"member": "B", "r²SCAN": 0.332, "LDA": 0.332, "PBE0": 0.332, "ωB97M-V": 0.332, "Hartree–Fock": 0.332, "MP2": 0.332, "CCSD(T)": 0.332}, {"member": "C", "r²SCAN": 0.36, "LDA": 0.359, "PBE0": 0.36, "ωB97M-V": 0.36, "Hartree–Fock": 0.36, "MP2": 0.36, "CCSD(T)": 0.36}, {"member": "N", "r²SCAN": 0.379, "LDA": 0.379, "PBE0": 0.379, "ωB97M-V": 0.38, "Hartree–Fock": 0.38, "MP2": 0.38, "CCSD(T)": 0.38}, {"member": "O", "r²SCAN": 0.394, "LDA": 0.393, "PBE0": 0.394, "ωB97M-V": 0.394, "Hartree–Fock": 0.394, "MP2": 0.394, "CCSD(T)": 0.394}, {"member": "F", "r²SCAN": 0.408, "LDA": 0.407, "PBE0": 0.408, "ωB97M-V": 0.408, "Hartree–Fock": 0.408, "MP2": 0.408, "CCSD(T)": 0.408}, {"member": "Ne", "r²SCAN": 0.424, "LDA": 0.423, "PBE0": 0.424, "ωB97M-V": 0.424, "Hartree–Fock": 0.424, "MP2": 0.424, "CCSD(T)": 0.424}, {"member": "Na", "r²SCAN": 0.438, "LDA": 0.437, "PBE0": 0.438, "ωB97M-V": 0.438, "Hartree–Fock": 0.439, "MP2": 0.438, "CCSD(T)": 0.438}, {"member": "Mg", "r²SCAN": 0.451, "LDA": 0.45, "PBE0": 0.451, "ωB97M-V": 0.451, "Hartree–Fock": 0.451, "MP2": 0.451, "CCSD(T)": 0.451}, {"member": "Al", "r²SCAN": 0.461, "LDA": 0.46, "PBE0": 0.461, "ωB97M-V": 0.462, "Hartree–Fock": 0.462, "MP2": 0.462, "CCSD(T)": 0.462}, {"member": "Si", "r²SCAN": 0.473, "LDA": 0.472, "PBE0": 0.473, "ωB97M-V": 0.473, "Hartree–Fock": 0.473, "MP2": 0.473, "CCSD(T)": 0.473}, {"member": "P", "r²SCAN": 0.484, "LDA": 0.483, "PBE0": 0.484, "ωB97M-V": 0.484, "Hartree–Fock": 0.485, "MP2": 0.484, "CCSD(T)": 0.484}, {"member": "S", "r²SCAN": 0.495, "LDA": 0.494, "PBE0": 0.495, "ωB97M-V": 0.495, "Hartree–Fock": 0.496, "MP2": 0.495, "CCSD(T)": 0.495}, {"member": "Cl", "r²SCAN": 0.505, "LDA": 0.504, "PBE0": 0.505, "ωB97M-V": 0.505, "Hartree–Fock": 0.506, "MP2": 0.505, "CCSD(T)": 0.505}, {"member": "Ar", "r²SCAN": 0.513, "LDA": 0.512, "PBE0": 0.513, "ωB97M-V": 0.513, "Hartree–Fock": 0.514, "MP2": 0.514, "CCSD(T)": 0.514}, {"member": "K", "r²SCAN": 0.518, "LDA": 0.517, "PBE0": 0.518, "ωB97M-V": 0.518, "Hartree–Fock": 0.519, "MP2": 0.519, "CCSD(T)": 0.519}, {"member": "Ca", "r²SCAN": 0.521, "LDA": 0.52, "PBE0": 0.521, "ωB97M-V": 0.521, "Hartree–Fock": 0.522, "MP2": 0.521, "CCSD(T)": 0.521}, {"member": "Sc", "r²SCAN": 0.523, "LDA": 0.522, "PBE0": 0.523, "ωB97M-V": 0.523, "Hartree–Fock": 0.524, "MP2": 0.523, "CCSD(T)": 0.523}, {"member": "Ti", "r²SCAN": 0.525, "LDA": 0.524, "PBE0": 0.525, "ωB97M-V": 0.525, "Hartree–Fock": 0.526, "MP2": 0.525, "CCSD(T)": 0.525}, {"member": "V", "r²SCAN": 0.528, "LDA": 0.527, "PBE0": 0.527, "ωB97M-V": 0.528, "Hartree–Fock": 0.528, "MP2": 0.528, "CCSD(T)": 0.528}, {"member": "Cr", "r²SCAN": 0.53, "LDA": 0.529, "PBE0": 0.53, "ωB97M-V": 0.53, "Hartree–Fock": 0.53, "MP2": 0.53, "CCSD(T)": 0.53}, {"member": "Mn", "r²SCAN": 0.532, "LDA": 0.531, "PBE0": 0.532, "ωB97M-V": 0.532, "Hartree–Fock": 0.533, "MP2": 0.532, "CCSD(T)": 0.532}, {"member": "Fe", "r²SCAN": 0.535, "LDA": 0.534, "PBE0": 0.535, "ωB97M-V": 0.535, "Hartree–Fock": 0.535}, {"member": "Ni", "r²SCAN": 0.546, "LDA": 0.545, "PBE0": 0.546, "ωB97M-V": 0.546, "Hartree–Fock": 0.546}, {"member": "Cu", "r²SCAN": 0.554, "LDA": 0.553, "PBE0": 0.554, "ωB97M-V": 0.554, "Hartree–Fock": 0.554}, {"member": "Zn", "r²SCAN": 0.562, "LDA": 0.561, "PBE0": 0.562, "ωB97M-V": 0.562, "Hartree–Fock": 0.562}, {"member": "Ga", "r²SCAN": 0.568, "LDA": 0.567, "PBE0": 0.568, "ωB97M-V": 0.569, "Hartree–Fock": 0.569}, {"member": "Ge", "r²SCAN": 0.575, "LDA": 0.574, "PBE0": 0.575, "ωB97M-V": 0.575, "Hartree–Fock": 0.575}, {"member": "As", "r²SCAN": 0.581, "LDA": 0.58, "PBE0": 0.581, "ωB97M-V": 0.581, "Hartree–Fock": 0.582}, {"member": "Se", "r²SCAN": 0.588, "LDA": 0.587, "PBE0": 0.588, "ωB97M-V": 0.588, "Hartree–Fock": 0.588}, {"member": "Br", "r²SCAN": 0.595, "LDA": 0.594, "PBE0": 0.595, "ωB97M-V": 0.595, "Hartree–Fock": 0.596, "MP2": 0.596, "CCSD(T)": 0.596}, {"member": "Kr", "r²SCAN": 0.603, "LDA": 0.602, "PBE0": 0.603, "ωB97M-V": 0.603, "Hartree–Fock": 0.603, "MP2": 0.604, "CCSD(T)": 0.603}, {"member": "Rb", "r²SCAN": 0.607, "LDA": 0.606, "PBE0": 0.607, "ωB97M-V": 0.608, "Hartree–Fock": 0.608, "MP2": 0.608, "CCSD(T)": 0.608}, {"member": "Sr", "r²SCAN": 0.61, "LDA": 0.609, "PBE0": 0.61, "ωB97M-V": 0.61, "Hartree–Fock": 0.611, "MP2": 0.61, "CCSD(T)": 0.61}, {"member": "Y", "r²SCAN": 0.61, "LDA": 0.609, "PBE0": 0.61, "ωB97M-V": 0.611, "Hartree–Fock": 0.611, "MP2": 0.611, "CCSD(T)": 0.611}, {"member": "Zr", "r²SCAN": 0.611, "LDA": 0.61, "PBE0": 0.611, "ωB97M-V": 0.611, "Hartree–Fock": 0.612, "MP2": 0.611, "CCSD(T)": 0.611}, {"member": "Nb", "r²SCAN": 0.612, "LDA": 0.611, "PBE0": 0.612, "ωB97M-V": 0.612, "Hartree–Fock": 0.613, "MP2": 0.612, "CCSD(T)": 0.612}, {"member": "Mo", "r²SCAN": 0.613, "LDA": 0.612, "PBE0": 0.613, "ωB97M-V": 0.613, "Hartree–Fock": 0.613, "MP2": 0.613, "CCSD(T)": 0.613}, {"member": "Tc", "r²SCAN": 0.613, "LDA": 0.612, "PBE0": 0.613, "ωB97M-V": 0.614, "Hartree–Fock": 0.614, "MP2": 0.614, "CCSD(T)": 0.614}, {"member": "Ru", "r²SCAN": 0.615, "LDA": 0.614, "PBE0": 0.615, "ωB97M-V": 0.615, "Hartree–Fock": 0.615}, {"member": "Rh", "r²SCAN": 0.617, "LDA": 0.616, "PBE0": 0.617, "ωB97M-V": 0.617, "Hartree–Fock": 0.618}, {"member": "Pd", "r²SCAN": 0.621, "LDA": 0.62, "PBE0": 0.621, "ωB97M-V": 0.621, "Hartree–Fock": 0.621}, {"member": "Ag", "r²SCAN": 0.625, "LDA": 0.624, "PBE0": 0.625, "ωB97M-V": 0.625, "Hartree–Fock": 0.625}, {"member": "Cd", "r²SCAN": 0.63, "LDA": 0.629, "PBE0": 0.63, "ωB97M-V": 0.63, "Hartree–Fock": 0.63}, {"member": "In", "r²SCAN": 0.634, "LDA": 0.633, "PBE0": 0.634, "ωB97M-V": 0.634, "Hartree–Fock": 0.634}, {"member": "Sn", "r²SCAN": 0.639, "LDA": 0.637, "PBE0": 0.638, "ωB97M-V": 0.639, "Hartree–Fock": 0.639}, {"member": "Sb", "r²SCAN": 0.644, "LDA": 0.642, "PBE0": 0.644, "ωB97M-V": 0.644, "Hartree–Fock": 0.645}, {"member": "Te", "r²SCAN": 0.648, "LDA": 0.647, "PBE0": 0.648, "ωB97M-V": 0.648, "Hartree–Fock": 0.65}, {"member": "I", "r²SCAN": 0.652, "LDA": 0.651, "PBE0": 0.652, "ωB97M-V": 0.653, "Hartree–Fock": 0.654}, {"member": "Xe", "r²SCAN": 0.656, "LDA": 0.655, "PBE0": 0.656, "ωB97M-V": 0.657, "Hartree–Fock": 0.658}, {"member": "Cs", "r²SCAN": 0.658, "LDA": 0.657, "PBE0": 0.658, "ωB97M-V": 0.659, "Hartree–Fock": 0.66, "MP2": 0.659, "CCSD(T)": 0.659}, {"member": "Ba", "r²SCAN": 0.659, "LDA": 0.657, "PBE0": 0.659, "ωB97M-V": 0.659, "Hartree–Fock": 0.661, "MP2": 0.66, "CCSD(T)": 0.66}, {"member": "Lu", "r²SCAN": 0.655, "LDA": 0.654, "PBE0": 0.655, "ωB97M-V": 0.655, "Hartree–Fock": 0.655}, {"member": "Hf", "r²SCAN": 0.656, "LDA": 0.656, "PBE0": 0.656, "ωB97M-V": 0.657, "Hartree–Fock": 0.657}, {"member": "Ta", "r²SCAN": 0.658, "LDA": 0.657, "PBE0": 0.658, "ωB97M-V": 0.658, "Hartree–Fock": 0.658}, {"member": "W", "r²SCAN": 0.66, "LDA": 0.659, "PBE0": 0.66, "ωB97M-V": 0.66, "Hartree–Fock": 0.66}, {"member": "Re", "r²SCAN": 0.661, "LDA": 0.66, "PBE0": 0.661, "ωB97M-V": 0.661, "Hartree–Fock": 0.662}, {"member": "Os", "r²SCAN": 0.663, "LDA": 0.662, "PBE0": 0.663, "ωB97M-V": 0.663, "Hartree–Fock": 0.663}, {"member": "Ir", "r²SCAN": 0.665, "LDA": 0.664, "PBE0": 0.665, "ωB97M-V": 0.665, "Hartree–Fock": 0.665}, {"member": "Pt", "r²SCAN": 0.668, "LDA": 0.667, "PBE0": 0.668, "ωB97M-V": 0.668, "Hartree–Fock": 0.669}, {"member": "Au", "r²SCAN": 0.672, "LDA": 0.672, "PBE0": 0.672, "ωB97M-V": 0.673, "Hartree–Fock": 0.673}, {"member": "Hg", "r²SCAN": 0.677, "LDA": 0.676, "PBE0": 0.677, "ωB97M-V": 0.677, "Hartree–Fock": 0.677}, {"member": "Tl", "r²SCAN": 0.681, "LDA": 0.679, "PBE0": 0.68, "ωB97M-V": 0.681, "Hartree–Fock": 0.681}, {"member": "Pb", "r²SCAN": 0.685, "LDA": 0.684, "PBE0": 0.685, "ωB97M-V": 0.685, "Hartree–Fock": 0.685}, {"member": "Bi", "r²SCAN": 0.69, "LDA": 0.688, "PBE0": 0.689, "ωB97M-V": 0.69, "Hartree–Fock": 0.69}], "agreement": {"margin": 0.005, "all methods but Hartree–Fock": {"on_each_member's_sign": {"agree": 68, "disagree": 0}, "on_each_pair's_order": {"agree": 2179, "disagree": 0, "too_close_to_tell": 99}}, "all methods": {"on_each_member's_sign": {"agree": 68, "disagree": 0}, "on_each_pair's_order": {"agree": 2175, "disagree": 0, "too_close_to_tell": 103}}, "LDA against r²SCAN": {"on_each_member's_sign": {"agree": 68, "disagree": 0}, "on_each_pair's_order": {"agree": 2181, "disagree": 0, "too_close_to_tell": 97}, "mean_difference": -0.000956, "mean_absolute_difference_as_percent_of_the_mean_size": 0.2, "mean_absolute_difference_in_changes_between_members_as_percent_of_their_mean_size": 0.3}, "PBE0 against r²SCAN": {"on_each_member's_sign": {"agree": 68, "disagree": 0}, "on_each_pair's_order": {"agree": 2181, "disagree": 0, "too_close_to_tell": 97}, "mean_difference": -5.88e-05, "mean_absolute_difference_as_percent_of_the_mean_size": 0.0, "mean_absolute_difference_in_changes_between_members_as_percent_of_their_mean_size": 0.1}, "ωB97M-V against r²SCAN": {"on_each_member's_sign": {"agree": 68, "disagree": 0}, "on_each_pair's_order": {"agree": 2179, "disagree": 0, "too_close_to_tell": 99}, "mean_difference": 0.000162, "mean_absolute_difference_as_percent_of_the_mean_size": 0.0, "mean_absolute_difference_in_changes_between_members_as_percent_of_their_mean_size": 0.2}, "MP2 against r²SCAN": {"on_each_member's_sign": {"agree": 36, "disagree": 0}, "on_each_pair's_order": {"agree": 596, "disagree": 0, "too_close_to_tell": 34}, "mean_difference": 0.000306, "mean_absolute_difference_as_percent_of_the_mean_size": 0.1, "mean_absolute_difference_in_changes_between_members_as_percent_of_their_mean_size": 0.3}, "CCSD(T) against r²SCAN": {"on_each_member's_sign": {"agree": 36, "disagree": 0}, "on_each_pair's_order": {"agree": 596, "disagree": 0, "too_close_to_tell": 34}, "mean_difference": 0.000278, "mean_absolute_difference_as_percent_of_the_mean_size": 0.1, "mean_absolute_difference_in_changes_between_members_as_percent_of_their_mean_size": 0.3}, "Hartree–Fock against r²SCAN": {"on_each_member's_sign": {"agree": 68, "disagree": 0}, "on_each_pair's_order": {"agree": 2175, "disagree": 0, "too_close_to_tell": 103}, "mean_difference": 0.000544, "mean_absolute_difference_as_percent_of_the_mean_size": 0.1, "mean_absolute_difference_in_changes_between_members_as_percent_of_their_mean_size": 0.5}}}]}